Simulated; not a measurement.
{"step": "CHNH2* → NH2* + CH*", "face": "Al₃Sc(111)", "about": "Part of a network of reactions for the thermal atomic layer deposition of Al3Sc on itself. The slab was cut from the crystal at rev-vdW-DF2's lattice (a = 4.094 Å), and is 7.3 Å thick, with its lowest 50% of atoms held and Al and Sc outermost. In rev-vdW-DF2 it had the lowest surface energy of 9 endings of 5 low-index faces that aren't polar, each in its smallest cell, at chemical potentials midway between those of the film's equilibria with its two neighbouring solids. In rev-vdW-DF2's tests of this slab with Cl, CO and an adatom, a finer k-mesh than the energies' moved an energy of adsorption by up to 0.03 eV (2.3%), a wider cell (where the site was the same) by 0.04 eV (2.8%), and more held layers by 0.11 eV (7.6%), where the percentages are of those energies' mean size.", "method": "Plane-wave PAW DFT in our DFT code. rev-vdW-DF2 made the structures and vibrations, from starts that learned potentials proposed, and r²SCAN+rVV10, optB88-vdW and RPBE are single points on those structures. optB88-vdW is close kin to rev-vdW-DF2, so their agreement shows little, and RPBE has no dispersion, so it binds large fragments too weakly. A star marks what is adsorbed. Each fragment is alone in its cell on a clean face, where a film that grows is crowded and rough. Energies are electronic, with no zero-point energy unless they say so. The slab is Al48Sc16, with its lowest 32 atoms held, in a cell of 1.16 nm² by 22.5 Å, with a dipole correction. Its k-mesh is 2×2 shifted for structures and 3×3 shifted for energies, which are extrapolated from a Gaussian smearing of 0.2 eV. Each energy had a search for lower electronic states. rev-vdW-DF2's also tested for a magnet, and the other methods have spin only where it found one. Wavenumbers are with the slab held still, so by the reduced mass the stretch of a bond to one of its atoms is too low, by up to about half where that atom is much the lighter. Reactants and products are each at their lowest found, and apart, from runs that aren't among those timed here. Atoms count as bonded within 1.22 times the sum of their covalent radii plus 0.1 Å, and hollows of different stacking aren't told apart.", "search": "The learned potential PET-MAD began 18 scans and 40 guesses with the bonds half made, and refined the lowest, which it also tried at 24 other places. Another learned potential climbed from 32 copies of the lowest tops. DFT tried 3 of the lowest paths, and a lower one may exist. Moves between sites and conformers are taken to be faster than the step. One calculator jumped between all these structures, which is the likely cause of any warning on its trajectory's energy.", "known_errors": ["Against 15 barriers of small molecules on Ru, Rh, Ir and NiAl, derived from measurements (three are those of functionals that match molecular beams, one of them RPBE), the mean absolute error was 0.41 eV (46% of the mean size) in rev-vdW-DF2, 0.50 (55%) in r²SCAN+rVV10, 0.35 (39%) in optB88-vdW and 0.16 (18%) in RPBE. On average rev-vdW-DF2 put the 7 from the gas 0.56 eV (77%) too low, the 5 splittings on the surface 0.29 eV (31%) too low and the 3 recombinations 0.28 eV (22%) too high. In rev-vdW-DF2, 29 differences between them of over 0.2 eV (0.87 on average) were 58% off, and 86% had the right sign. So rev-vdW-DF2 missed our pass mark (0.2 eV and 25%, with differences under 50% off and 85% right in sign). RPBE met it. Trends between faces are barely tested. No measured case had a halogen, a precursor or a large ligand, or was on Mo or a silicide.", "A random 162 steps were searched again on PET-MAD alone, about three times as hard and from another seed. In rev-vdW-DF2 its top was over 0.1 eV lower (about 14% of a typical barrier) in 24, and that much higher in 11. Only 10 of the lower ones were converged saddles that lead to the products, and those were at most 0.5 eV lower.", "As a test of the program alone, VASP made r²SCAN+rVV10 single points on the same structures for 1099 steps of smaller fragments without spin. Its barriers differed from our DFT code's by a mean 0.004 eV (0.6% of their mean size), and by at most 0.03."], "outcome": "The top is a saddle that was converged on DFT's forces, with a negative curvature along its mode. DFT relaxations from its two sides gave the structures before and after it. Those could stop at 0.05 eV/Å, so either may be a shelf and no true minimum.", "top_above_the_reactants_eV": {"rev-vdW-DF2": 1.08, "r²SCAN+rVV10": 1.2, "optB88-vdW": 1.0, "RPBE": 1.09, "range": "0.20 eV, 18% of their mean size (0.20 eV without RPBE)"}, "reaction_energy_eV": {"rev-vdW-DF2": -0.4, "r²SCAN+rVV10": -0.54, "optB88-vdW": -0.52, "RPBE": -0.28, "range": "0.26 eV, 60% of their mean size (0.14 eV without RPBE)", "signs": "agree"}, "rates": {"about": "By transition-state theory, at kT/h over the highest in free energy of the top and the two sides, with no tunnelling, diffusion or count of equivalent paths. Where two fragments meet, a constant is per site, and is to be multiplied by both coverages. The adsorbate's atoms vibrate harmonically on a rigid slab, with imaginary modes and those under 50 cm⁻¹ raised to that, which understates the entropy of what is loosely bound.", "°C": [200, 300, 400], "forward": {"rev-vdW-DF2_zero_point_change_to_the_top_eV": -0.12, "rev-vdW-DF2_prefactor_over_the_top_at_300_°C_per_s": "2.5e+13", "log10_rate_constant_per_s": {"rev-vdW-DF2": [3.0, 5.0, 6.3], "r²SCAN+rVV10": [1.9, 4.0, 5.5], "optB88-vdW": [4.0, 5.7, 7.0], "RPBE": [3.0, 4.9, 6.2], "range": [2.1, 1.7, 1.5], "range_without_RPBE": [2.1, 1.7, 1.5]}}, "backward": {"rev-vdW-DF2_zero_point_change_to_the_top_eV": -0.02, "rev-vdW-DF2_prefactor_over_the_top_at_300_°C_per_s": "1.7e+13", "log10_rate_constant_per_s": {"rev-vdW-DF2": [-2.4, 0.4, 2.3], "r²SCAN+rVV10": [-5.1, -1.8, 0.4], "optB88-vdW": [-2.8, 0.1, 2.1], "RPBE": [-1.2, 1.3, 3.2], "range": [3.9, 3.1, 2.8], "range_without_RPBE": [2.7, 2.2, 1.9]}}}, "in_rev-vdW-DF2": {"apart": {"CHNH2*": "C to 2 Al and 1 Sc; N to 1 Sc", "CH*": "C to 3 Al and 1 Sc", "NH2*": "N to 1 Al and 1 Sc"}, "along_the_path": {"before": {"eV_against_the_top_on_the_structures_mesh": -1.06, "parting_C1–N3_Å": 1.48, "bonded": "C to 2 Al and 1 Sc; N to 1 Sc"}, "top": {"eV_against_the_top_on_the_structures_mesh": 0.0, "parting_C1–N3_Å": 2.31, "bonded": "C to 2 Al and 1 Sc; N to 1 Sc"}, "after": {"eV_against_the_top_on_the_structures_mesh": -1.22, "parting_C1–N3_Å": 3.9, "bonded": "C to 3 Al and 1 Sc; N to 1 Al and 1 Sc"}}, "at_the_top": {"bonds_to_the_slab_Å": {"C1–Al(s)": [1.99, 2.0], "C1–Sc(s)": [2.38], "N3–Sc(s)": [2.06]}, "own_bonds_Å": {"C1–H2": 1.09, "N3–H4": 1.02, "N3–H5": 1.02}, "bader_charge_e": -1.88, "bader_charges_e": {"C1": -1.54, "H2": 0.05, "N3": -1.08, "H4": 0.35, "H5": 0.35}, "work_function_eV": {"clean": 4.43, "with_it": 4.07}, "d_band_centre_of_the_bonded_atoms_when_clean_eV": 1.95, "largest_move_of_a_slab_atom_Å": 0.25, "wavenumbers_cm-1": "258i 100 183 339 428 451 454 530 610 734 803 1473 3051 3373 3469", "structure_Å": "C1 0.00 0.00 1.09; H2 0.00 0.36 2.12; N3 0.03 -2.08 2.10; H4 0.86 -1.98 2.69; H5 -0.80 -2.01 2.70; Sc(s) 0.01 -2.14 0.05; Al(s) 1.61 0.34 -0.05; Al(s) -1.60 0.34 -0.06"}}, "run_times": ["a search for a fragment's poses with the learned potential PET-MAD (69 atoms): 180 s on 16 vCPUs (AMD EPYC).", "a search for a step's saddles with the learned potential PET-MAD (69 atoms): 386 s on 16 vCPUs (AMD EPYC).", "rev-vdW-DF2 search for a saddle and its ends in our DFT code, with the learned potential PET-MAD choosing the steps (69 atoms): 486 s on 16 vCPUs (AMD EPYC).", "rev-vdW-DF2 relaxation of a slab in our DFT code (64 atoms): 17 s on 16 vCPUs (AMD EPYC).", "rev-vdW-DF2 single point on a slab in our DFT code, with a search for lower electronic states, 3 runs (64 to 69 atoms): 12 to 190 s each on 16 vCPUs (AMD EPYC).", "r²SCAN+rVV10 single point on a slab in our DFT code, with a search for lower electronic states, 2 runs (64 to 69 atoms): 69 to 92 s each on 16 vCPUs (AMD EPYC).", "optB88-vdW single point on a slab in our DFT code, with a search for lower electronic states, 2 runs (64 to 69 atoms): 29 to 30 s each on 16 vCPUs (AMD EPYC).", "RPBE single point on a slab in our DFT code, with a search for lower electronic states, 2 runs (64 to 69 atoms): 24 to 25 s each on 16 vCPUs (AMD EPYC, Intel Xeon).", "searches for saddles and their ends with a learned potential, and not DFT (69 atoms): 18 s on one shared H100.", "rev-vdW-DF2 force constants of an adsorbate by finite differences in our DFT code (69 atoms): 469 s on 16 vCPUs (AMD EPYC)."]}